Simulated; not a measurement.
{"formula": "LaScO2S", "space_group": "P4mm", "property": "orbital make-up of the electronic states", "method": {"name": "r²SCAN, with Löwdin's projections of the states", "program": "our DFT code", "known_error": "In our tests on 61 crystals, our DFT code and VASP agreed within 0.05 eV on a centre and 1 point on a share nine times in ten, but another choice of orbitals often changes a share by 10 to 60% of itself, and typically moves a centre by 0.1 eV, or by 0.3 for an early metal's d and 0.7 for a metal's p."}, "notes": ["Our DFT code projects the states on free atoms' orbitals, made orthogonal by Löwdin's method, and our own script averages over energy, so counts and shares are approximate.", "A shell's centre is the mean energy of the middle 80% of its filled states, over all its element's atoms, and its marks are the means around their 10% and 90% points. Its count includes its share of the bonds, so a formally empty shell has one too.", "What a shell has below the lowest energy that is counted, as in the 2s bands of N, O and F, is left out, so its count can be short.", "Energies are from the valence-band top, and states are counted down to −12 eV. A shell may have gaps between its marks, so its centre is a mean and needn't be a level. Weight in a distant band can pull a mark far out, and the centre too.", "The shares of the highest filled and the lowest empty state are means over any states that are degenerate with them. Those within 0.3 eV can differ, since a flatter band nearby can outweigh that state.", "The rest of the states lies in shells that aren't named, such as most elements' outer s, or in no orbital, as between the atoms. Most metals' empty p shells aren't projected on, so their neighbours' counts and shares take in part of that weight.", "The d shells of La and Sc are wide enough to take in part of the neighbours' states, so their weight in the filled states can be too high.", "The f shell of La is empty in the free atom, so its count is mixed in from other states, and its weight in the filled states depends much on the projection.", "r²SCAN puts the empty f levels of La too low, so their share of the lowest empty states can be too high.", "The remaining notes are on the crystal's structure and ground state.", "The gap in r²SCAN is typically 20 to 30% too narrow, by our tests."], "values": {"filled_shells": {"La 5d": {"electrons_per_atom": 1.3, "centre_eV": -2.59, "lower_mark_eV": -6.6, "upper_mark_eV": -1.0}, "La 4f": {"electrons_per_atom": 0.2, "centre_eV": -1.68, "lower_mark_eV": -3.3, "upper_mark_eV": -0.6}, "Sc 3d": {"electrons_per_atom": 1.3, "centre_eV": -2.61, "lower_mark_eV": -3.9, "upper_mark_eV": -1.1}, "O 2p": {"electrons_per_atom": 4.9, "centre_eV": -2.46, "lower_mark_eV": -3.5, "upper_mark_eV": -1.1}, "S 3p": {"electrons_per_atom": 4.8, "centre_eV": -1.15, "lower_mark_eV": -2.4, "upper_mark_eV": -0.4}}, "shares_within_0.3_eV_of_the_valence_band_top_percent": {"S 3p": 74, "O 2p": 17, "La 5d": 3, "Sc 3d": 2, "La 4f": 2, "the rest": 3}, "shares_within_0.3_eV_of_the_conduction_band_bottom_percent": {"Sc 3d": 45, "La 5d": 27, "La 4f": 14, "O 2p": 3, "S 3p": 1, "the rest": 11}, "shares_of_the_highest_filled_state_percent": {"S 3p": 72, "O 2p": 22, "La 4f": 1, "La 5d": 1, "Sc 3d": 1, "the rest": 3}, "shares_of_the_lowest_empty_state_percent": {"Sc 3d": 43, "La 5d": 30, "La 4f": 11, "O 2p": 1, "the rest": 14}}, "structure": {"cell": {"a": 3.963, "c": 5.85}, "sites": [["La", "1a", 0, 0, 0], ["Sc", "1b", 0.5, 0.5, 0.35], ["O", "2c", 0.5, 0, 0.2405], ["S", "1b", 0.5, 0.5, 0.7776]], "relaxed_in": "r²SCAN", "starting_structure": "a calculated one from the Alexandria database"}, "ground_state": {"method": "r²SCAN", "program": "our DFT code", "energy_above_hull_meV_per_atom": 29, "magnetic_order": "none"}, "run_times": {"this_property": ["Our DFT code, r²SCAN single point with density of states (5 atoms, 245 k-points, 1,960-point k-mesh for the density of states): 24 s on 4 vCPUs (AMD EPYC)."]}}